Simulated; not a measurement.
{"formula": "TaSeS", "space_group": "R3m", "property": "Bader charges", "method": {"name": "r²SCAN+rVV10, with Bader's analysis of the density", "program": "our DFT code", "known_error": "In our tests on over 100 crystals, our DFT code's and VASP's mean charges of an element differed by 0.01 e in the median, and by about 0.3 e at most, in perchlorates, where our DFT code's match a calculation with all the electrons."}, "notes": ["A Bader charge is not an oxidation state: in a salt it's usually smaller, and in an alloy it also counts how the atoms share the space.", "Our own script averages the atoms' charges, and gives any maximum of the density on a bond between two like atoms of a non-metal or metalloid to those atoms.", "Electrons between the atoms, as in an electride, count as an atom's unless the density has a maximum there.", "The values leave out spin–orbit coupling.", "The remaining notes are on the crystal's structure and ground state.", "The magnetic orders were compared without spin–orbit coupling, which is strong on Ta, and can change which is lowest."], "caution": "The crystal's structure or ground state is in some doubt; see the notes after the results.", "structure": {"cell": {"a": 3.39, "c": 18.886}, "sites": [["Ta", "3a", 0, 0, 0], ["Se", "3a", 0, 0, 0.424], ["S", "3a", 0, 0, 0.2538]], "relaxed_in": "r²SCAN+rVV10", "starting_structure": "a calculated one from the Alexandria database"}, "values": {"mean_charges_e": {"Ta": 1.75, "Se": -0.78, "S": -0.97}, "mean_basin_volumes_Å3": {"Ta": 13.3, "Se": 25.8, "S": 23.7}}, "ground_state": {"method": "r²SCAN+rVV10", "program": "our DFT code", "energy_above_hull_meV_per_atom": 4, "magnetic_order": "ferromagnetic", "kind_of_order_is_decided_in_this_method": false}, "notes_on_the_results": {"notes": ["The remaining notes are on the crystal's structure and ground state.", "The magnetic order is undecided, since the lowest states are too close to rank with confidence. DFT often gives a metal weak moments that the real one lacks, so this one's may not be real."]}, "run_times": {"this_property": ["Our DFT code, r²SCAN+rVV10 single point with Bader charges (3 atoms, 4,000 k-points, spin-polarised): 31 s on 16 vCPUs (AMD EPYC)."]}}